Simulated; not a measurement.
{"formula": "HgZnNiF6", "space_group": "P-31c", "property": "magnetic ground state among collinear orders", "method": {"name": "r²SCAN+U (U = 2.4 eV on Ni)", "program": "dft", "known_error": "On oxides and halides with a U in our tests, it told rightly whether a magnet has a net moment or is an antiferromagnet in 158 of 184, missed measured ordered moments by 0.3 μB on average, and gave an order to 10 of 11 that really have none. Its competing phases and elements may have used any of our builds. Put on one zero, their energies agreed within 0.13 meV per atom in nine of ten, but about one magnetic run in fifty ended in another state."}, "notes": ["The moments are spins alone, and a site's is that within a sphere whose radius is about 0.4 of its atom's shortest bond.", "The values with spin–orbit coupling rest on a further run, with no atom moved and the spins started along c. All the others leave it out.", "In our tests on five chlorides and bromides, the gap in r²SCAN with a U was up to 1.5 eV too narrow. We have tested no fluoride, whose gap may be several eV too narrow."], "caution": "Some of these results are doubtful; see the notes after them.", "structure": {"cell": {"a": 5.277, "c": 9.729}, "sites": [["Hg", "2b", 0, 0, 0], ["Zn", "2c", "1/3", "2/3", 0.25], ["Ni", "2d", "2/3", "1/3", 0.25], ["F", "12i", 0.0032, 0.3599, 0.6384]], "relaxed_in": "r²SCAN+U (U = 2.4 eV on Ni)", "starting_structure": "a calculated one from the Alexandria database"}, "values": {"magnetic_order": "antiferromagnetic", "kind_of_order_is_decided_in_this_method": false, "net_moment_μB_per_formula_unit": 0.0, "site_moments_μB": {"Ni": [1.75, -1.75]}, "with_spin_orbit": {"sizes_of_spin_moments_μB": {"Ni": 1.74}}, "without_it_on_the_same_k_points": {"sizes_of_spin_moments_μB": {"Ni": 1.75}}, "list_of_orders": [{"order": "spins opposed in 2/3 of the Ni–Ni pairs at 5.28 Å and 2/3 at 5.74 Å", "energy_meV_per_magnetic_atom": -0.4}, {"order": "the ground state's order (spins opposed in none of the Ni–Ni pairs at 5.28 Å and all at 5.74 Å)", "energy_meV_per_magnetic_atom": -0.3}, {"order": "spins opposed in 2/3 of the Ni–Ni pairs at 5.28 Å and half at 5.74 Å", "energy_meV_per_magnetic_atom": -0.3}, {"order": "spins opposed in 2/3 of the Ni–Ni pairs at 5.28 Å and 1/3 at 5.74 Å", "energy_meV_per_magnetic_atom": -0.2}, {"order": "parallel spins", "energy_meV_per_magnetic_atom": 0}]}, "ground_state": {"method": "r²SCAN+U", "program": "dft", "energy_above_hull_meV_per_atom": 22}, "notes_on_the_results": {"notes": ["By their coarse meshes of k-points, the list's energies can be several meV off.", "The lowest orders that were compared lie within 1 meV per magnetic atom of each other, so in this method the crystal would order only below about 10 K, if at all, unless other pairs of spins couple more strongly.", "The magnetic order is undecided, since the lowest states are too close to rank with confidence. One of them has a net moment of 2.0 μB per formula unit, and the values are for another. Spins are parallel out to 5.28 Å, and opposed in all of the Ni–Ni pairs at 5.74 Å and in all at 7.80 Å. The spins form alternating (001) layers, 4.9 Å apart.", "This is the lowest state found from seven collinear starts. The list's distances and energies, per Ni, are from rougher runs with fewer k-points, on the structure relaxed from parallel spins. With the full k-points, and relaxed only where that promised a gain, this state lies 0.3 meV per Ni below parallel spins. Relaxing this order promised next to no gain, so its structure is the one to which the parallel start relaxed. The gap depends on the order: in r²SCAN+U and on the same k-points, another state, with a net moment of 2.0 μB per formula unit, has a gap that is 0.05 eV narrower. The list leaves out further states, from −0.2 up."]}}